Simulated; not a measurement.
{"formula": "La4Ir6O19", "space_group": "I23", "property": "orbital make-up of the electronic states", "method": {"name": "r²SCAN, with Löwdin's projections of the states", "program": "our DFT code", "known_error": "In our tests on 61 crystals, our DFT code and VASP agreed within 0.05 eV on a centre and 1 point on a share nine times in ten, but another choice of orbitals often changes a share by 10 to 60% of itself, and typically moves a centre by 0.1 eV, or by 0.3 for an early metal's d and 0.7 for a metal's p."}, "notes": ["Our DFT code projects the states on free atoms' orbitals, made orthogonal by Löwdin's method, and our own script averages over energy, so counts and shares are approximate.", "A shell's centre is the mean energy of the middle 80% of its filled states, over all its element's atoms, and its marks are the means around their 10% and 90% points. Its count includes its share of the bonds, so a formally empty shell has one too.", "What a shell has below the lowest energy that is counted, as in the 2s bands of N, O and F, is left out, so its count can be short.", "Energies are from the valence-band top, and states are counted down to −12 eV. A shell may have gaps between its marks, so its centre is a mean and needn't be a level. Weight in a distant band can pull a mark far out, and the centre too.", "The shares of the highest filled and the lowest empty state are means over any states that are degenerate with them. Those within 0.3 eV can differ, since a flatter band nearby can outweigh that state.", "The rest of the states lies in shells that aren't named, such as most elements' outer s, or in no orbital, as between the atoms. Most metals' empty p shells aren't projected on, so their neighbours' counts and shares take in part of that weight.", "The d shell of La is wide enough to take in part of the neighbours' states, so its weight in the filled states can be too high.", "The f shell of La is empty in the free atom, so its count is mixed in from other states, and its weight in the filled states depends much on the projection.", "These states are calculated without spin–orbit coupling, which would split Ir 5d, and could mix or swap the make-up of the band edges.", "The remaining notes are on the crystal's structure and ground state.", "With spin–orbit coupling a gap in r²SCAN is usually too narrow, so it needn't be nearer the real one than the gap without.", "The magnetic orders were compared without spin–orbit coupling, which is strong on Ir, and can change which is lowest.", "r²SCAN can choose the wrong magnetic order, or give one to a crystal that really has none."], "caution": "The crystal's structure or ground state is in some doubt; see the notes after the results.", "values": {"filled_shells": {"La 5d": {"electrons_per_atom": 1.0, "centre_eV": -4.15, "lower_mark_eV": -7.1, "upper_mark_eV": -1.4}, "La 4f": {"electrons_per_atom": 0.2, "centre_eV": -3.04, "lower_mark_eV": -6.0, "upper_mark_eV": -0.7}, "Ir 5d": {"electrons_per_atom": 6.6, "centre_eV": -4.09, "lower_mark_eV": -7.5, "upper_mark_eV": -0.5}, "O 2p": {"electrons_per_atom": 4.8, "centre_eV": -4.24, "lower_mark_eV": -7.3, "upper_mark_eV": -1.6}}, "shares_within_0.3_eV_of_the_valence_band_top_percent": {"Ir 5d": 54, "O 2p": 40, "La 5d": 2, "La 4f": 1, "the rest": 3}, "shares_within_0.3_eV_of_the_conduction_band_bottom_percent": {"Ir 5d": 62, "O 2p": 32, "La 5d": 3, "La 4f": 1, "the rest": 3}, "shares_of_the_highest_filled_state_percent": {"Ir 5d": 53, "O 2p": 43, "La 5d": 1, "La 4f": 1, "the rest": 3}, "shares_of_the_lowest_empty_state_percent": {"Ir 5d": 60, "O 2p": 35, "La 5d": 3, "La 4f": 1, "the rest": 2}, "other_spins_edge_below_the_valence_band_top_eV": 0.05, "other_spins_edge_above_the_conduction_band_bottom_eV": 0.01, "top_and_bottom_have_opposite_spins": true}, "structure": {"cell": {"a": 9.064}, "sites": [["La", "8c", 0.158, 0.158, 0.158], ["Ir", "12e", 0.1483, 0.5, 0], ["O", "2a", 0, 0, 0], ["O", "12d", 0.3313, 0, 0], ["O", "24f", 0.0214, 0.2849, 0.6651]], "relaxed_in": "r²SCAN", "starting_structure": "a calculated one from the Alexandria database"}, "ground_state": {"method": "r²SCAN", "program": "our DFT code", "energy_above_hull_meV_per_atom": 19, "magnetic_order": "ferrimagnetic"}, "notes_on_the_results": {"notes": ["The remaining notes are on the crystal's structure and ground state.", "Against the structure on which the magnetic orders were first compared, the lowest one's relaxation shifts atoms by up to 0.08 Å.", "Without a U, the gap in r²SCAN of a compound with moments on an open d shell can be several times too narrow."]}, "run_times": {"this_property": ["Our DFT code, r²SCAN single point with density of states (29 atoms, 5×5×5 k-mesh, 9×9×9 k-mesh for the density of states, spin-polarised): 4.7 min on 16 vCPUs (AMD EPYC)."]}}